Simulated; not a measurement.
{"formula": "MgCoAs2O7", "space_group": "P2_1/c", "property": "relaxed structure and formation energy", "method": {"name": "r²SCAN+U (U = 2.3 eV on Co)", "program": "dft", "known_error": "On oxides and halides with a U in our tests, it missed measured formation enthalpies by 0.03 eV per atom and volumes by 1% on average. Its competing phases and elements may have used any of our builds. Put on one zero, their energies agreed within 0.13 meV per atom in nine of ten, but about one magnetic run in fifty ended in another state."}, "notes": ["The hull is built from a list of measured and predicted phases of these elements, in the same method. Most of those were relaxed by a learned potential and then loosely by DFT, which in a few left the potential's cell as it was.", "The energies of the metals with a U, and of O₂, F₂ and Cl₂, each have a shift that is fitted to measured formation enthalpies.", "A label such as As1 counts that element's sites, in the structure's order.", "The formation energy is relative to hcp Mg, Co's fitted energy, black As (not its usual form) and O₂'s fitted energy.", "Our list of phases has no other structure of this formula, so none was compared.", "The relaxed crystal is itself among the listed phases, one from the Materials Project.", "In our tests on oxides, the gap in r²SCAN with a U missed measured ones by 0.5 eV on average, and was about as often too wide as too narrow.", "r²SCAN+U can choose the wrong magnetic order, or give one to a crystal that really has none."], "caution": "Some of these results are doubtful; see the notes after them.", "structure": {"cell": {"a": 7.208, "b": 8.527, "c": 9.572, "beta": 114.73}, "sites": [["Mg", "4e", 0.2319, 0.0691, 0.1132], ["Co", "4e", 0.3065, 0.0573, 0.6722], ["As", "4e", 0.0458, 0.736, 0.7319], ["As", "4e", 0.4774, 0.7289, 0.0365], ["O", "4e", 0.0169, 0.5921, 0.6059], ["O", "4e", 0.1471, 0.2446, 0.7139], ["O", "4e", 0.0992, 0.5925, 0.1776], ["O", "4e", 0.2426, 0.6663, 0.901], ["O", "4e", 0.3642, 0.2414, 0.551], ["O", "4e", 0.4501, 0.5998, 0.6118], ["O", "4e", 0.4763, 0.0796, 0.3394]], "relaxed_in": "r²SCAN+U (U = 2.3 eV on Co)", "before_relaxation": {"source": "a calculated one from the Materials Project", "space_group": "P2_1/c", "cell": {"a": 7.31, "b": 8.652, "c": 9.706, "beta": 113.88}, "sites": [["Mg", "4e", 0.2244, 0.0785, 0.105], ["Co", "4e", 0.3195, 0.054, 0.6841], ["As", "4e", 0.067, 0.7269, 0.7505], ["As", "4e", 0.484, 0.7219, 0.0421], ["O", "4e", 0.0363, 0.6, 0.6078], ["O", "4e", 0.1359, 0.2363, 0.7049], ["O", "4e", 0.1529, 0.5957, 0.2364], ["O", "4e", 0.2498, 0.6419, 0.9193], ["O", "4e", 0.3575, 0.2296, 0.5482], ["O", "4e", 0.4531, 0.6017, 0.6085], ["O", "4e", 0.4613, 0.0816, 0.3229]]}}, "values": {"formation_energy_eV_per_atom": -1.786, "energy_above_hull_meV_per_atom": 4, "band_gap_eV": 3.08, "gap_is_direct": false, "least_direct_gap_eV": 3.13, "density_g_per_cm3": 4.29, "volume_Å3_per_atom": 12.15, "magnetic_order": "antiferromagnetic", "kind_of_order_is_decided_in_this_method": true, "net_moment_μB_per_formula_unit": 0.0, "dimensions_of_bonding": 3, "is_polar": false, "nearest_neighbours_Å": {"As–O": 1.65, "Co–O": 1.98, "Mg–O": 2.05}, "neighbours": {"Mg": "6 O at 2.05 to 2.15 Å", "Co": "5 O at 1.98 to 2.11 Å", "As1 and As2": "4 O at 1.65 to 1.75 Å [AsO₄ tetrahedron, angles 98 to 115°]", "O1": "1 As at 1.67 Å and 2 Mg at 2.05 and 2.12 Å", "O2, O5, O6 and O7": "1 As at 1.68 Å, 1 Mg at 2.08 to 2.15 Å and 1 Co at 1.99 to 2.11 Å", "O3": "1 As at 1.65 Å and 1 Co at 1.98 Å (As–O–Co 149°)", "O4": "2 As at 1.73 and 1.75 Å (138° apart)"}, "shortest_distances_of_other_pairs_Å": {"Mg–Co": 3.24, "Mg–Mg": 3.35}, "lowest_mixture_of_other_formulas": [{"formula": "Mg2As2O7", "space_group": "C2/m", "share_of_atoms": 0.5, "formation_energy_eV_per_atom": -2.141, "structure_is_from": "the Materials Project"}, {"formula": "Co3(AsO4)2", "space_group": "P2_1/c", "share_of_atoms": 0.295, "formation_energy_eV_per_atom": -1.437, "structure_is_from": "the Materials Project"}, {"formula": "CoAs2O6", "space_group": "P-31m", "share_of_atoms": 0.204, "formation_energy_eV_per_atom": -1.44, "structure_is_from": "the Materials Project"}], "energy_above_that_mixture_meV_per_atom": 4}, "notes_on_the_results": {"notes": ["DFT reaches this structure both by itself and after a learned potential has taken the relaxation's first steps. No distortion of lower symmetry was looked for, except any that an order of spins or orbitals brings, so the crystal may be unstable against one.", "The crystal's relaxation moved far from the starting structure.", "Through its 6 O, Mg shares edges with 1 Mg and 2 Co, and corners with 6 As. Through its 5 O, Co shares edges with 2 Mg, and corners with 5 As. Through its 4 O, As1 shares corners with 3 Mg, 2 Co and 1 As (As–O–As 138°). Through its 4 O, As2 shares corners with 3 Mg, 3 Co and 1 As (As–O–As 138°).", "Occupations of the d shells' natural orbitals, out of 1 for each spin, with U = 2.3 eV on Co: Co, majority 1.00 × 3, 0.99 × 2 and minority 0.99 × 2, 0.12, 0.07, 0.04.", "The electrons with a U may settle in several states, and this is the lowest that a search found in this cell.", "The band gap is indirect, from a point near k = (0.17, 0.49, −0.54) to Γ. The least direct gap lies at Γ. Here k is in the reciprocal axes of the conventional cell."]}, "run_times": {"relaxation_and_ground_state": ["The learned potential PET-OMat, first guess at the structure, which DFT may not use (44 atoms): 11 s on 4 vCPUs (Intel Xeon).", "r²SCAN+U single point, 17 runs: from 16 s (44 atoms, 12 k-points, light settings) to 4.2 min (44 atoms, 24 k-points, spin-polarised) on 4 vCPUs, summing to 24 min.", "r²SCAN+U single point, 9 runs (spin-polarised): from 18 s (44 atoms, 12 k-points, light settings) to 3.7 min (44 atoms, 72 k-points) on 16 vCPUs, summing to 9.6 min.", "r²SCAN+U single point (44 atoms, 72 k-points, spin-polarised): 8 s on one H100 GPU.", "r²SCAN+U search for the lowest filling of the orbitals, 2 runs (44 atoms, 6 k-points, spin-polarised, light settings): 94 s to 19 min each on 4 vCPUs (AMD EPYC).", "r²SCAN+U search for the lowest filling of the orbitals (44 atoms, 6 k-points, spin-polarised, light settings): 5.9 min on 16 vCPUs (AMD EPYC).", "r²SCAN+U relaxation (44 atoms, 24 k-points, spin-polarised, 7 steps): 58 s on 16 vCPUs (AMD EPYC).", "r²SCAN+U relaxation (44 atoms, 12 k-points, spin-polarised, 7 steps): 2.0 min on 4 vCPUs (Intel Xeon 6975P-C).", "r²SCAN+U single point with band energies, 3 runs (44 atoms, 72 k-points, spin-polarised): from 80 s (bands at 28 k-points) to 2.5 min (bands at 88 k-points) on 16 vCPUs (AMD EPYC), summing to 5.8 min.", "Together these used 9.1 vCPU-hours and 8 s of an H100."]}}